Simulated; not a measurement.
{"formula": "Ca2Ir2Al", "space_group": "Immm", "property": "optical response and colour of a metal", "method": {"name": "r²SCAN", "program": "dft", "known_error": "In our tests on 21 metals, its reflectance near 633 nm missed the measured one by 4 percentage points in the median, but by 19 to 28 in copper, TiN and AuAl₂, and in an earlier test by 38 in VN."}, "notes": ["The spectrum is that of independent particles, without local fields or spin–orbit coupling. The free electrons' damping isn't calculated, but taken as 0.1 eV. The transitions between bands are smeared by 0.1 eV, and their lifetimes, which would smooth peaks and dips, are left out.", "A reflectance is a flat surface's at normal incidence, and the colour is that of its mirror reflection in daylight. They and ε are means over polarisations. The film is free-standing and has that mean ε, and the sunlight is AM1.5G. The sphere is far smaller than the wavelength, and a value for a range is a mean over photon energy. The dip is the lowest clear local minimum from 390 to 750 nm, and its place is only rough.", "The lowest plasmon is taken as the first energy at which ε₁ rises through zero with an ε₂ under 2, or under 5 if that zero is sharp. The strongest peak of energy loss can lie far higher."], "structure": {"cell": {"a": 3.966, "b": 5.694, "c": 9.042}, "sites": [["Ca", "4i", 0, 0, 0.2961], ["Ir", "4g", 0, 0.2717, 0], ["Al", "2b", 0, 0.5, 0.5]], "relaxed_in": "r²SCAN", "starting_structure": "a calculated one from the Open Quantum Materials Database"}, "values": {"unscreened_plasma_energy_of_free_electrons_eV": 4.1, "least_unscreened_plasma_energy_over_polarisations_eV": 2.8, "polarisation_of_plasmon_and_onset": "along a", "lowest_plasmon_eV": 6.43, "interband_onset_eV": null, "reflectance_percent": {"450 nm": 40, "550 nm": 47, "633 nm": 50, "650 nm": 51}, "permittivity_at_633_nm": {"ε1": -0.17, "ε2": 15}, "dip_in_reflectance": {"wavelength_nm": 440, "reflectance_percent": 40}, "interband_ε2": {"0.5 eV": 29, "0.75 eV": 21, "1 eV": 16, "1.25 eV": 20, "1.5 eV": 12, "2 eV": 14, "3 eV": 10, "5 eV": 5.3}, "plasmonic_quality_−ε1/ε2_at_633_nm": 0.01, "colour_CIELAB": {"L*": 74, "a*": 0, "b*": 7, "C*": 7}, "sunlight_absorbed_by_an_opaque_piece_percent": 50, "daylight_through_a_10_nm_film_percent": 34, "width_of_hyperbolic_range_eV": 0.0, "absorption_of_a_small_sphere_in_water_um2_per_um3": {"400 to 700 nm": 17, "700 to 1350 nm": 6.4}, "mean_interband_ε2_from_800_to_2500_nm": 19}, "ground_state": {"method": "r²SCAN", "program": "dft", "energy_above_hull_meV_per_atom": 0, "magnetic_order": "none"}, "notes_on_the_results": {"notes": ["The free electrons' plasma energy is 4.10 eV (4.7 along a, 4.5 along b and 2.8 along c). The plasmon is given for light polarised along a, where the crystal conducts best. That polarisation's ε₁ first rises through zero at 1.02 eV, but with an ε₂ of 21 that is too damped to count as a plasmon. The lowest zero that is sharp, or has little loss, is the plasmon at 6.43 eV. By axis, the lowest plasmons are: 6.43 eV (a zero at 1.02 eV is too damped) along a, none under 8 eV (a zero at 2.00 eV is too damped) along b and none under 8 eV (a zero at 0.70 eV is too damped) along c.", "Up to 8 eV, the mean ε₂ of the transitions between bands has local peaks of 18 at 1.8 eV and 13 at 3.6 eV. For light polarised along a, the ε₂ of the transitions between bands is already over 1 at 0.3 eV, the lowest energy that is looked at, so no onset is given. A clear window, in which it stays under 1 just above the plasmon, is looked for only where the plasmon lies under 5 eV.", "At 633 nm, by axis, ε is −11 + 23i along a, −0.48 + 12i along b and 11 + 11i along c. Depending on the polarisation, it reflects 66% along a, 46% along b and 38% along c, a contrast of 28 points.", "The absorption of a small sphere of it in water has no strong, clear peak between 0.5 and 5 eV, but rises to 91 μm² per μm³ by 5 eV. The sphere's plasmon needs ε₁ near −3.5 and a small ε₂.", "From 0.70 eV to 4.09 eV, ε₁ is negative for one polarisation and positive for another, and that is the widest of several such stretches. But to count as hyperbolic it has to be larger in size than ε₂ in both, and no such range is 0.05 eV wide. Within that stretch it comes nearest at 2.28 eV, where ε is −7.5 + 13i along a, 1.2 + 11i along b and 8.8 + 12i along c.", "The remaining notes are on the crystal's structure and ground state.", "Spin–orbit coupling takes the ground state's density of states at the Fermi level from 0.33 to 0.42 per eV per atom."]}, "run_times": {"this_property": ["r²SCAN single point with independent-particle optics (5 atoms, 648 k-points, 324-point k-mesh for the optics, 80 bands, k·p interpolation between the k-points): 57 s on 4 vCPUs (AMD EPYC)."]}}